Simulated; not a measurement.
{"formula": "MgGaTe3", "space_group": "P2_1/m", "property": "band gap", "method": {"name": "HSE06, without phonons or spin–orbit coupling, but for the values that name the coupling", "program": "dft", "known_error": "In our tests HSE06 closed several narrow gaps, of up to 0.3 eV, and an optical one of 0.75 eV. A zero can also be false where the real crystal has a lower symmetry."}, "notes": ["The calculation keeps the crystal's symmetry, so it could miss a gap that needs orbitals or charges to order, or atoms to pair."], "structure": {"cell": {"a": 6.73, "b": 4.335, "c": 10.981, "beta": 99.09}, "sites": [["Mg", "2e", 0.1511, 0.25, 0.0958], ["Ga", "2e", 0.4664, 0.25, 0.6155], ["Te", "2e", 0.0776, 0.25, 0.8336], ["Te", "2e", 0.5627, 0.25, 0.8529], ["Te", "2e", 0.7501, 0.25, 0.4701]], "relaxed_in": "r²SCAN+rVV10", "starting_structure": "a calculated one from the Alexandria database"}, "values": {"band_gap_eV": 0.0, "band_gap_with_spin_orbit_eV": 0.0}, "ground_state": {"method": "r²SCAN+rVV10", "program": "dft", "energy_above_hull_meV_per_atom": 106, "band_gap_eV": 0.0, "band_gap_with_spin_orbit_eV": 0.0, "magnetic_order": "none"}, "notes_on_the_results": {"notes": ["When HSE06 is made self-consistent with spin–orbit coupling, there is still no gap."]}, "run_times": {"this_property": ["HSE06 single point with band energies (10 atoms, 60 k-points, bands at 11 k-points): 37 s on 16 vCPUs (AMD EPYC).", "r²SCAN+SOC single point with band energies (10 atoms, 80 k-points, with a search for the band edges over many further k-points): 16 s on 16 vCPUs (AMD EPYC).", "HSE06+SOC single point with band energies (10 atoms, 60 k-points, bands at 2 k-points): 2.5 min on 32 vCPUs (AMD EPYC).", "r²SCAN single point (10 atoms, 36 k-points): 10 s on 4 vCPUs (AMD EPYC).", "r²SCAN single point (10 atoms, 288 k-points): 12 s on 16 vCPUs (AMD EPYC).", "r²SCAN single point with band energies (10 atoms, 150 k-points, bands at 209 k-points): 12 s on 16 vCPUs (AMD EPYC).", "Together these used 1.7 vCPU-hours."]}}